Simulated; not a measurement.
{"formula": "Hf2PdPt", "space_group": "Amm2", "property": "orbital make-up of the electronic states", "method": {"name": "r²SCAN, with Löwdin's projections of the states", "program": "our DFT code", "known_error": "In our tests on 61 crystals, our DFT code and VASP agreed within 0.05 eV on a centre and 1 point on a share nine times in ten, but another choice of orbitals often changes a share by 10 to 60% of itself, and typically moves a centre by 0.1 eV, or by 0.3 for an early metal's d and 0.7 for a metal's p."}, "notes": ["Our DFT code projects the states on free atoms' orbitals, made orthogonal by Löwdin's method, and our own script averages over energy, so counts and shares are approximate.", "A shell's centre is the mean energy of the middle 80% of its filled states, over all its element's atoms, and its marks are the means around their 10% and 90% points. Its count includes its share of the bonds, so a formally empty shell has one too.", "Energies are from the Fermi level, and states are counted down to −12 eV, or −17 for Hf 5d. A shell may have gaps between its marks, so its centre is a mean and needn't be a level. Weight in a distant band can pull a mark far out, and the centre too.", "Densities of states are of both spins, and are converged to about 5%, except beside narrow peaks and in dips. Those at the Fermi level are averaged over about 0.1 eV, so beside a steep edge they take in its tail.", "The rest of the states lies in shells that aren't named, such as most elements' outer s, or in no orbital, as between the atoms. Most metals' empty p shells aren't projected on, so their neighbours' counts and shares take in part of that weight.", "These states are calculated without spin–orbit coupling, which would split Hf 5d and Pt 5d."], "structure": {"cell": {"a": 4.305, "b": 3.348, "c": 10.304}, "sites": [["Hf", "2a", 0, 0, 0], ["Hf", "2b", 0.5, 0, 0.2832], ["Pd", "2a", 0, 0, 0.7326], ["Pt", "2b", 0.5, 0, 0.5505]], "relaxed_in": "r²SCAN", "starting_structure": "a calculated one from the Open Quantum Materials Database"}, "values": {"filled_shells": {"Hf 5d": {"electrons_per_atom": 2.9, "centre_eV": -2.78, "lower_mark_eV": -5.6, "upper_mark_eV": -0.4}, "Pd 4d": {"electrons_per_atom": 9.1, "centre_eV": -4.13, "lower_mark_eV": -5.4, "upper_mark_eV": -2.9}, "Pt 5d": {"electrons_per_atom": 8.8, "centre_eV": -4.28, "lower_mark_eV": -5.5, "upper_mark_eV": -2.7}}, "states_at_the_fermi_level_per_eV_per_atom": 0.48, "mean_states_per_eV_per_atom_in_ranges_from_the_fermi_level": {"−1.5 to 0 eV": 0.59, "−0.3 to 0 eV": 0.6, "0 to 0.3 eV": 0.4, "0 to 1.5 eV": 0.74}, "shares_at_the_fermi_level_percent": {"Hf 5d": 63, "Pt 5d": 6, "Pd 4d": 5, "the rest": 26}, "states_at_the_fermi_level_per_eV_per_atom_of_its_element": {"Hf 5d": 0.6, "Pd 4d": 0.093, "Pt 5d": 0.11}}, "ground_state": {"method": "r²SCAN", "program": "our DFT code", "energy_above_hull_meV_per_atom": 0, "magnetic_order": "none"}, "notes_on_the_results": {"notes": ["Within 1.5 eV of the Fermi level the density of states, per eV and atom and averaged over about 0.1 eV, is highest (1.14) at +0.85 eV. Within 1.5 eV of the Fermi level it is lowest (0.33) at the lower end of that range."]}, "run_times": {"this_property": ["Our DFT code, r²SCAN single point with density of states (4 atoms, 968 k-points, 6,615-point k-mesh for the density of states): 35 s on 16 vCPUs (AMD EPYC)."]}}